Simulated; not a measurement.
{"formula": "SrF2", "space_group": "Fm-3m", "property": "band gap", "method": {"name": "HSE06, without phonons or spin–orbit coupling, but for the values that name the coupling", "program": "dft", "known_error": "In our tests on 19 halides to which it gave over 6 eV, HSE06 was 2 eV narrower than the measured gap on average."}, "structure": {"cell": {"a": 5.791}, "sites": [["Sr", "4a", 0, 0, 0], ["F", "8c", 0.25, 0.25, 0.25]], "relaxed_in": "r²SCAN", "starting_structure": "a measured one from the Crystallography Open Database"}, "values": {"band_gap_eV": 9.02, "gap_type": "indirect", "valence_top_at": "X", "conduction_bottom_at": "Γ", "least_direct_gap_eV": 9.12, "least_direct_gap_at": "Γ", "band_gap_with_spin_orbit_eV": 9.02}, "ground_state": {"method": "r²SCAN", "program": "dft", "energy_above_hull_meV_per_atom": 0, "band_gap_eV": 7.6, "magnetic_order": "none"}, "notes_on_the_results": {"notes": ["Spin–orbit coupling doesn't change the gap in r²SCAN on this structure, and so is taken not to change HSE06's."]}, "run_times": {"this_property": ["HSE06 single point with band energies (3 atoms, 5×5×5 k-mesh, bands at 2 k-points): 3 s on 16 vCPUs (Intel Xeon).", "r²SCAN+SOC single point with band energies (3 atoms, 6×6×6 k-mesh, with a search for the band edges): 7 s on 4 vCPUs (Intel Xeon).", "Together these used 76 vCPU-seconds.", "Of these, the runs added for a study of the band edges with spin–orbit coupling used 28 vCPU-seconds."]}}